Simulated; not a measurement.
{"formula": "DyPSe3S", "space_group": "P-1", "property": "point defect", "of": {"defect": "N on S's site"}, "method": {"name": "HSE06 supercell at one k-point, with the atoms held where r²SCAN+rVV10 left them after a search in PBEsol, and corrected for its size", "program": "VASP 6.6.1, with our DFT code for the band gap and the permittivities, and pydefect 0.10.1 for the correction", "known_error": "Only two deep acceptors' levels were checked, which were 0.06 and 0.13 eV deeper than measured; it binds localised holes less deeply than our study in r²SCAN, by up to 2 eV in the widest gaps."}, "notes": ["Charges from +1 to −1 were calculated, in a supercell of 48 atoms whose images lie 11.0 Å apart. There, at one mean-value k-point, away from Γ, VASP relaxed nine defect structures with PBEsol, and then, with r²SCAN+rVV10, the best at each charge that the defect held. A relaxation stops, often at its first step in the second functional, once it is predicted to gain under 4 meV more in the first or 8 meV in the second, and that gain is counted. One that runs out of steps may have up to 50 meV left. The size correction (after Kumagai and Oba) uses a static permittivity of 5.5 to 10.9 by axis.", "Only the nearest neighbours are listed, so longer bonds may be left out.", "The remaining notes are on the crystal's structure and ground state.", "Dy is calculated as trivalent, with its 4f electrons held in the core, so their moment and levels are left out. Its PAW file is pslibrary's, regenerated with an added f projector that was set by agreement with VASP.", "The gap in r²SCAN+rVV10 is typically 20 to 30% too narrow, by our tests."], "values": {"host_band_gap_eV": 2.12, "stable_charges": [1, -1], "further_charges_may_be_stable": true, "transition_levels": [{"charges": "+1/-1", "above_valence_band_eV": 0.67, "below_conduction_band_eV": 1.46}]}, "structure": {"cell": {"a": 6.641, "b": 6.8, "c": 7.163, "alpha": 84.93, "beta": 88.43, "gamma": 80.18}, "sites": [["Dy", "2i", 0.2116, 0.1968, 0.0656], ["P", "2i", 0.3076, 0.7705, 0.7989], ["Se", "2i", 0.0737, 0.0423, 0.7344], ["Se", "2i", 0.1222, 0.5321, 0.7683], ["Se", "2i", 0.4267, 0.2612, 0.3841], ["S", "2i", 0.3951, 0.7777, 0.073]], "relaxed_in": "r²SCAN+rVV10", "starting_structure": "a calculated one from the Open Quantum Materials Database"}, "ground_state": {"method": "r²SCAN+rVV10", "program": "our DFT code", "energy_above_hull_meV_per_atom": 12, "magnetic_order_without_4f_moments": "none"}, "notes_on_the_results": {"notes": ["VASP then ran HSE06 on four of the defect's structures and on the perfect cell, with the atoms held. Those are the states that were stable in r²SCAN or might become so, and the hybrid hasn't tested any other charge. The valence-band top is the perfect cell's highest level, moved by r²SCAN's step from its k-point to the true top, and the gap of 2.1 eV is HSE06's by our DFT code. The 4f electrons of Dy are held in the core, so any band edge, level or trapping that they would bring is left out.", "As the Fermi level rises through the gap, the defect's charge goes from +1 to −1. (+1/−1) lies 0.67 eV above the valence-band top and 1.46 eV below the conduction-band bottom. It takes more than one electron at once, but there the charge 0 lies 0.02 eV higher, so near that a negative U isn't shown.", "Counting from the valence-band top, the study from r²SCAN+rVV10's energies, in the same gap, has (+1/0) unsettled at 0.37 eV; (0/−1) at 0.88 eV. That study's energy at a charge of 0 isn't plain r²SCAN's, whose self-interaction tends to spread a carrier. The trapped hole's energy is taken from its orbital, as calculated in the same structure without that carrier.", "At a charge of −1, it has 1 P at 1.60 Å and 2 Dy at 2.25 Å, where S had 1 P at 2.07 Å and 2 Dy at 2.80 to 2.90 Å, and lies 0.9 Å off the site. At a charge of +1, it has 1 P at 1.58 Å and 2 Dy at 2.24 to 2.35 Å, where S had 1 P at 2.07 Å and 2 Dy at 2.80 to 2.90 Å, and lies 1.1 Å off the site, and one Se atom has moved 0.9 Å off its site, and two Se have formed a bond of 2.41 Å.", "With self-interaction taken out, the study in r²SCAN traps a hole 0.88 eV from the valence-band top, at a charge of 0. Methods can differ by half an eV or more on such a carrier, even on one structure."]}, "run_times": {"this_property": ["Our DFT code, r²SCAN single point (12 atoms, 36 k-points): 14 s on 4 vCPUs (Intel Xeon).", "Our DFT code, r²SCAN single point (12 atoms, 140 k-points): 19 s on 16 vCPUs (Intel Xeon).", "Our DFT code, r²SCAN single point with band energies, 2 runs (12 atoms, 36 k-points): 10 s (bands at 66 k-points) and 12 s (bands at 126 k-points) on 16 vCPUs (AMD EPYC).", "Our DFT code, r²SCAN single point with band energies, 2 runs (12 atoms): 24 s (36 k-points, bands at 15 k-points) and 33 s (60 k-points, bands at 4 k-points) on 4 vCPUs (Intel Xeon).", "Our DFT code, HSE06 single point with band energies (12 atoms, 36 k-points, bands at 5 k-points): 3.9 min on 16 vCPUs (AMD EPYC).", "Our DFT code, r²SCAN DFPT Γ-point phonons, permittivity and Born charges with their ground state (12 atoms, 48 k-points, 576-point k-mesh for the field's response in a reduced basis): 11 min on 16 vCPUs (AMD EPYC).", "pydefect, finite-size charge corrections, 13 runs: 2 to 5 s each on 4 vCPUs, summing to 42 s.", "Its runs, timed or not, include those on the perfect crystal, and the semilocal search for the defect's structures."]}}